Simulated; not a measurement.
{"formula": "KCuO", "space_group": "I4/mmm", "property": "lattice thermal conductivity", "of": {"temperature_K": 600}, "method": {"name": "the phonons' Boltzmann equation with three-phonon, four-phonon and isotope scattering, and wave-like tunnelling between branches, on forces from r²SCAN", "program": "The DFT code, phono3py 4.13 and FourPhonon 1.3, with our own scripts for the force constants", "known_error": "In our tests near 300 K, some in PBEsol, crystals that were too anharmonic for this method or had imaginary modes came out at 0.3 to 4 times the measured value."}, "notes": ["Wavevectors q are in the reciprocal axes of the conventional cell.", "The remaining notes are on the crystal's structure and ground state.", "r²SCAN puts Cu's and Ag's filled d levels too high, so such a compound's gap is typically 0.8 to 1.5 eV too narrow, and can close."], "caution": "Some of these results are doubtful; see the notes after them.", "values": {"conductivity_W_per_m_K": null}, "structure": {"cell": {"a": 9.247, "c": 5.486}, "sites": [["K", "8i", 0.3105, 0, 0], ["Cu", "8h", 0.3608, 0.3608, 0], ["O", "8j", 0.2218, 0.5, 0]], "relaxed_in": "r²SCAN", "starting_structure": "a calculated one from the Materials Project"}, "ground_state": {"method": "r²SCAN", "program": "dft", "energy_above_hull_meV_per_atom": 0, "magnetic_order": "none"}, "notes_on_the_results": {"notes": ["The conductivity isn't settled, since in displacements as large as thermal motion's at 600 K the cubic forces are 36.1% of the harmonic ones, and we trust force constants of the lattice at rest only up to 30%. Its phonons' widths are on average 6.5% of their frequencies. The fitted force constants give no imaginary phonon.", "The solution itself came to 1.43 W/(m K), as a mean over directions. That and the figures below may be far off, and count as no values. In our tests, crystals that were too anharmonic mostly came out at 0.4 to 0.9 times their measured conductivities, but CuI at 4 times. The force constants were fitted to the forces in 76 randomly displaced supercells, with Born charges found by perturbation theory with r²SCAN.", "By direction, the solution came to 1.47 W/(m K) in the plane of a and b, and 1.35 along c.", "The heat capacity is 2.03 MJ/(m³ K). In displacements as large as classical thermal motion's, the cubic forces are 36% of the harmonic ones. The strongest bonds set that figure, which says little of a loosely held atom. Over all the modes, most of which carry little heat, the phonons' widths are on average 6.5% of their frequencies, and would be 3.2% without four-phonon scattering. Four-phonon collisions make 17% of the scattering of those that carry the heat.", "Half of the heat is carried by phonons below 45 cm⁻¹, and nine tenths below 105, in a spectrum that reaches 639 and whose widest gap runs from 309 to 525. Half is carried by free paths of over 8.7 nm, in modes that hold 1.5% of the heat capacity. Half is carried by phonons that are faster than 1.9 km/s, and half by those that live longer than 3.8 ps. These medians follow whichever modes still carry the heat, so more scattering can raise them.", "By frequency, in steps of 20 cm⁻¹ from zero, the shares of the heat are 14, 31, 23, 13, 6, 7 and 3%, with 3% above 140. By branch, counted from the lowest at each wavevector, the first 6 carry 31, 22, 19, 6, 4 and 3%, and the other 30 together 14%.", "These are the 8 modes with the largest shares of the heat on this mesh of 550 wavevectors, each with its number of equivalent wavevectors, its frequency, speed and lifetime, and their joint share: branch 1 at q = (1/5, 0, 0), ×4, 12 cm⁻¹, 1.7 km/s, 68 ps, 4.3%; branch 3 at q = (1/5, 0, 0), ×4, 31 cm⁻¹, 4.1 km/s, 11 ps, 4.1%; branch 3 at q = (1/5, 0, 1/11), ×8, 35 cm⁻¹, 3.7 km/s, 7.0 ps, 3.4%; branch 1 at q = (0, 0, 1/11), ×2, 9 cm⁻¹, 1.6 km/s, 130 ps, 2.6%; branch 2 at q = (0, 0, 1/11), ×2, 9 cm⁻¹, 1.6 km/s, 130 ps, 2.6%; branch 2 at q = (1/5, 0, 1/11), ×8, 23 cm⁻¹, 2.7 km/s, 7.6 ps, 2.0%; branch 1 at q = (1/5, 1/5, 1/11), ×8, 25 cm⁻¹, 2.1 km/s, 13 ps, 1.9%; branch 1 at q = (1/5, 0, 1/11), ×8, 21 cm⁻¹, 2.5 km/s, 8.5 ps, 1.8%. The modes nearest Γ also stand for the longer waves that the mesh misses, so their shares, and those of the lowest frequencies, depend on the mesh. The four-phonon rates are sampled at random, so the lifetime and share of a mode that is scattered mostly that way can be far off.", "It would be 20% higher without four-phonon scattering, the same with one isotope of each element, and the same by relaxation times. Tunnelling between modes gives 17% of it, or 0.25 W/(m K), which is left out of the shares of the heat above. Our own correction for the longest sound waves, which phono3py's mesh samples poorly, gives 10% of the conductivity. In grains of 100 nm, whose walls scatter every phonon, it is 1.22 W/(m K), or 85% as much. That includes 0.25 W/(m K) of tunnelling, which was calculated again with the walls' scattering added to the modes' widths. Of the heat in those grains, tunnelling aside, half is carried below 51 cm⁻¹ and nine tenths below 110, and the lowest three branches carry 68%. With tunnelling, the conductivity within such a grain is 1.28 W/(m K) along a, 1.28 along b and 1.11 along c. Tunnelling isn't calculated again for the mean values without four-phonon scattering and with one isotope of each element, but is held at 0.25 W/(m K).", "By the fitted force constants, the lowest optical mode at Γ is 61 cm⁻¹, moving the atoms mostly along c, with 59% of its kinetic energy on Cu, 25% on K and 16% on O; and the lowest mode of the waves that double the cell, at q = (1/2, 1/2, 0), is 35 cm⁻¹, moving the atoms mostly along c, with 43% of its kinetic energy on Cu, 39% on K and 18% on O. Under 40 cm⁻¹ the fit can be off by tens of cm⁻¹, and can hide a weak instability. A mode can be low because its atoms are heavy, so these shares needn't show which atom is held most loosely.", "At 600 K its phonons are strongly damped. Heat then also shifts their frequencies, which is left out, and can change the value by a third or more.", "A separate calculation of its harmonic spectrum, by frozen waves, found no imaginary mode at its own wavevectors.", "The remaining notes are on the crystal's structure and ground state.", "The crystal's relaxation began in space group I-4m2 with 12 atoms in the primitive cell, and ended within 0.03 Å of the higher symmetry of space group I4/mmm."]}, "run_times": {"this_property": ["Drawing of randomly displaced supercells: 2 s on 4 vCPUs (Intel Xeon).", "r²SCAN single point, 72 runs: from 7 s (48 atoms, 2×2×2 k-mesh) to 49 s (60 atoms, 3×3×3 k-mesh) on 16 vCPUs, summing to 18 min.", "r²SCAN single point, 8 runs (36 atoms): from 37 s (2×2×2 k-mesh) to 47 s (9 k-points) on 4 vCPUs (Intel Xeon), summing to 5.5 min.", "r²SCAN DFPT permittivity and Born charges with their ground state (12 atoms, 81 k-points, further k-points of its own for the field's response): 21 s on 16 vCPUs (AMD EPYC).", "phono3py and FourPhonon, phonon Boltzmann transport with three-phonon scattering and randomly sampled four-phonon processes, after a fit of force constants to given forces (12 atoms, 550 three-phonon q-points): 2.3 min on 16 vCPUs (Intel Xeon).", "Together these used 5.8 vCPU-hours."]}}